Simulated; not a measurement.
{"formula": "Li3Ca2PaS6", "space_group": "C2/m", "property": "effective masses", "method": {"name": "r²SCAN without spin–orbit coupling or phonons, as the bare bands' conductivity masses, averaged over each edge's carriers at 300 K", "program": "The DFT code and BoltzTraP2 26.3.1"}, "notes": ["A carrier's mass is the harmonic mean over directions.", "The distance to the next band is the least at one k-point, among the states within 0.1 eV of the edge.", "A density-of-states mass gives the effective density of states at 300 K, and can lie under the conductivity mass where a band isn't parabolic.", "In reality an actinide's 5f bands are much changed by spin–orbit coupling and by correlation, which are left out, so the figures for any edge that is made of them are only a rough guide.", "Coordinates of k are in the reciprocal axes of the conventional cell.", "The remaining notes are on the crystal's structure and ground state.", "Few compounds of Pa have been made, so a missing competing phase is likelier than usual.", "The gap in r²SCAN is typically 20 to 30% too narrow, by our tests."], "caution": "Some of these results are doubtful; see the notes after them.", "structure": {"cell": {"a": 6.841, "b": 11.918, "c": 6.55, "beta": 110.07}, "sites": [["Li", "2a", 0, 0, 0], ["Li", "4g", 0, 0.346, 0], ["Ca", "4h", 0, 0.168, 0.5], ["Pa", "2d", 0, 0.5, 0.5], ["S", "4i", 0.2634, 0, 0.7461], ["S", "8j", 0.2394, 0.3429, 0.7519]], "relaxed_in": "r²SCAN", "starting_structure": "a calculated one from the Alexandria database"}, "values": {"electron_mass_mₑ": 29, "electron_masses_by_direction_mₑ": {"along b": 24, "at 12° from a": 25, "at 12° from the normal to the ab plane": 48}, "electron_density_of_states_mass_mₑ": 16, "effective_density_of_conduction_states_at_300_K_per_cm3": 1.7e+21, "conduction_bottom_at": "near k = (0.04, 1, −0.45)", "distance_to_the_next_conduction_band_eV": 0.12, "hole_mass_mₑ": 1.9, "hole_masses_by_direction_mₑ": {"at 18° from the normal to the ab plane": 1.7, "along b": 1.9, "at 18° from a": 2.1}, "hole_density_of_states_mass_mₑ": 6.6, "effective_density_of_valence_states_at_300_K_per_cm3": 4.3e+20, "valence_top_at": "near k = (0.22, 0.44, −0.22)", "distance_to_the_next_valence_band_eV": 0.08}, "ground_state": {"method": "r²SCAN", "program": "dft", "energy_above_hull_meV_per_atom": 0, "magnetic_order": "none"}, "notes_on_the_results": {"notes": ["The valence band comes within 0.02 eV of its top at a point near k = (0.04, 1, −0.45) too."], "on_the_method": {"known_error": "We have no test on bands as narrow as its electrons', whose masses depend strongly on the functional, and whose real carriers often hop as small polarons."}}, "run_times": {"this_property": ["r²SCAN single point with band energies, 5 runs (12 atoms, 36 k-points): from 9 s (bands at 76 k-points) to 18 s (bands at 320 k-points) on 16 vCPUs, summing to 66 s.", "r²SCAN single point with band energies (12 atoms, 36 k-points, bands at 1 k-point): 10 s on 4 vCPUs (Intel Xeon).", "BoltzTraP2, band interpolation and Boltzmann transport (12 atoms, 11 bands, 584 irreducible k-points): 10 s on 4 vCPUs (AMD EPYC).", "Together these used 19 vCPU-minutes."]}}